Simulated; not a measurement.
{"formula": "Sr3Al", "space_group": "Cmcm", "property": "electric field gradients and quadrupole couplings", "method": {"name": "r²SCAN", "program": "dft", "known_error": "These runs use the DFT code's usual PAW data, as the ground state did."}, "notes": ["The gradients are for atoms at rest. Vzz is the tensor's principal value of largest size. A coupling is the size of eQVzz/h, for the isotope's tabulated quadrupole moment Q (Stone, IAEA, INDC(NDS)-0833, 2021). A site's number counts its element's sites in the structure's order.", "The gradients are those of the magnetic state, whose order, uneven filling of the orbitals or slight distortion can give a site a gradient or an asymmetry that the structure's symmetry forbids. Where it makes a site's atoms differ, the largest is given. An NQR line leaves out the hyperfine field of that order, which would split it."], "caution": "Some of these results are doubtful; see the notes after them.", "values": {"sites": {"Sr1": {"Vzz_1e21_V_per_m2": 4.69, "asymmetry": 0.15, "isotope": "87Sr", "quadrupole_coupling_size_MHz": 34.6, "highest_NQR_line_MHz": 5.76}, "Sr2": {"Vzz_1e21_V_per_m2": -2.76, "asymmetry": 0.29, "isotope": "87Sr", "quadrupole_coupling_size_MHz": 20.3, "highest_NQR_line_MHz": 3.36}, "Al": {"Vzz_1e21_V_per_m2": 2.08, "asymmetry": 0.72, "Vzz_axis": "along a", "isotope": "27Al", "quadrupole_coupling_size_MHz": 7.37, "highest_NQR_line_MHz": 2.04}}}, "structure": {"cell": {"a": 4.403, "b": 14.782, "c": 10.799}, "sites": [["Sr", "4c", 0, 0.067, 0.25], ["Sr", "8f", 0, 0.3546, 0.0633], ["Al", "4c", 0, 0.7402, 0.25]], "relaxed_in": "r²SCAN", "starting_structure": "a calculated one from the Alexandria database"}, "ground_state": {"method": "r²SCAN", "program": "dft", "energy_above_hull_meV_per_atom": null, "magnetic_order": "ferromagnetic", "kind_of_order_is_decided_in_this_method": false}, "notes_on_the_results": {"notes": ["At Sr1 and Sr2, a coarser mesh of k-points may change the gradient by up to a quarter, or by 0.04 × 10²¹ V/m² where it is small.", "The remaining notes are on the crystal's structure and ground state.", "DFT often gives a metal weak moments that the real one lacks, so this one's may not be real.", "We don't give the energy above the hull, which is in doubt."]}, "run_times": {"this_property": ["r²SCAN single point with electric field gradients (8 atoms, 1,176 k-points, spin-polarised): 2.5 min on 16 vCPUs (Intel Xeon).", "r²SCAN single point with electric field gradients on a coarser k-mesh as a check (8 atoms, 600 k-points, spin-polarised): 2.8 min on 4 vCPUs (Intel Xeon).", "Together these used 51 vCPU-minutes."]}}